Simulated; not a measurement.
{"formula": "Zr3Cu2", "space_group": "I4/mmm", "property": "orbital make-up of the electronic states", "method": {"name": "r²SCAN, with Löwdin's projections of the states", "program": "our DFT code", "known_error": "In our tests on 61 crystals, our DFT code and VASP agreed within 0.05 eV on a centre and 1 point on a share nine times in ten, but another choice of orbitals often changes a share by 10 to 60% of itself, and typically moves a centre by 0.1 eV, or by 0.3 for an early metal's d and 0.7 for a metal's p."}, "notes": ["Our DFT code projects the states on free atoms' orbitals, made orthogonal by Löwdin's method, and our own script averages over energy, so counts and shares are approximate.", "A shell's centre is the mean energy of the middle 80% of its filled states, over all its element's atoms, and its marks are the means around their 10% and 90% points. Its count includes its share of the bonds, so a formally empty shell has one too.", "Energies are from the Fermi level, and states are counted down to −12 eV, or −17 for Zr 4d. A shell may have gaps between its marks, so its centre is a mean and needn't be a level. Weight in a distant band can pull a mark far out, and the centre too.", "Densities of states are of both spins, and are converged to about 5%, except beside narrow peaks and in dips. Those at the Fermi level are averaged over about 0.1 eV, so beside a steep edge they take in its tail.", "The rest of the states lies in shells that aren't named, such as most elements' outer s, or in no orbital, as between the atoms. Most metals' empty p shells aren't projected on, so their neighbours' counts and shares take in part of that weight."], "structure": {"cell": {"a": 3.269, "c": 17.27}, "sites": [["Zr", "2a", 0, 0, 0], ["Zr", "4e", 0, 0, 0.3758], ["Cu", "4e", 0, 0, 0.2152]], "relaxed_in": "r²SCAN", "starting_structure": "a calculated one from the Alexandria database"}, "values": {"filled_shells": {"Zr 4d": {"electrons_per_atom": 3.2, "centre_eV": -1.61, "lower_mark_eV": -3.8, "upper_mark_eV": -0.4}, "Cu 3d": {"electrons_per_atom": 9.7, "centre_eV": -3.46, "lower_mark_eV": -4.3, "upper_mark_eV": -2.5}}, "states_at_the_fermi_level_per_eV_per_atom": 0.72, "mean_states_per_eV_per_atom_in_ranges_from_the_fermi_level": {"−1.5 to 0 eV": 0.83, "−0.3 to 0 eV": 0.67, "0 to 0.3 eV": 0.82, "0 to 1.5 eV": 0.88}, "shares_at_the_fermi_level_percent": {"Zr 4d": 74, "Cu 3d": 4, "the rest": 22}, "states_at_the_fermi_level_per_eV_per_atom_of_its_element": {"Zr 4d": 0.89, "Cu 3d": 0.072}}, "ground_state": {"method": "r²SCAN", "program": "our DFT code", "energy_above_hull_meV_per_atom": 64, "magnetic_order": "none"}, "notes_on_the_results": {"notes": ["Within 1.5 eV of the Fermi level the density of states, per eV and atom and averaged over about 0.1 eV, is highest (1.80) at +1.30 eV. Within 1.5 eV of the Fermi level it is lowest (0.47) at +0.85 eV."]}, "run_times": {"this_property": ["Our DFT code, r²SCAN single point with density of states (5 atoms, 11×11×11 k-mesh, 20×20×20 k-mesh for the density of states): 15 s on 16 vCPUs (AMD EPYC)."]}}